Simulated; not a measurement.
{"conductor": "Rh (fcc)", "boundary": "Σ53 (6-41)[11-2] symmetric tilt boundary", "disorientation_deg": 27.5, "series": ["The resistance of grain boundaries in Rh (fcc): symmetric tilt about [11-2]", "The resistance of the Σ53 (6-41)[11-2] symmetric tilt boundary in cubic conductors"], "method": "Landauer transmission at zero bias between two semi-infinite perfect crystals, from plane-wave PAW DFT in our DFT code, in r²SCAN, PBEsol and LAK (the meta-GGA of Lebeda, Aschebrock and Kümmel), all on one structure. The junction's potential comes from a slab of 206 atoms, with about 15 Å or more of each crystal, k-points that span 38 Å or more, a Gaussian smearing of 0.1 eV and no search for lower electronic states. The program then solved that slab again with Fermi–Dirac occupations at 300 K, on k-points that it chose for an error of 1% in the resistance (66 inequivalent ones in r²SCAN, where the table of runs counts the first run's). Each crystal's potential comes from a bulk run of its own. The plane waves fade out smoothly around 450 eV in r²SCAN, 360 eV in PBEsol and 570 eV in LAK. The conductance per area, G, is averaged over the electrons' energies at 300 K, with the atoms at rest, and is summed over 252 inequivalent k-points in r²SCAN, which the program refined. With G₁ and G₂ the perfect crystals' ballistic conductances, the specific resistance is 1/G − (1/G₁ + 1/G₂)/2, a formula that takes the arriving electrons' directions to be randomised. 1 fΩ m² is 10⁻¹⁵ Ω m².", "structure_found_by": "The clean boundary is flat, ordered and at 0 K. 4,041 trials on interatomic potentials, ranked by the learned potential PET-MAD, proposed its forms. r²SCAN relaxed the best in a periodic bicrystal, whose boundaries are about 12 Å apart, and this is the lowest that ended soundly, or the simplest that ties with it. It was then set between two perfect crystals at r²SCAN's lattice, which were held at the offset of that bicrystal's grains, and r²SCAN relaxed the 24 Å between them again, in a slab with about 7 Å or more of each.", "tests": "On 15 ordered grain boundaries in 11 conductors, 25 Å of each crystal in the slab changed the resistance by at most 0.5%. Relaxing a region about 10 Å thicker around each of those boundaries changed its resistance by at most 2%. As a second code, SIESTA with TBtrans repeated 200 of our smaller ordered boundaries in PBEsol, on the same structures and by the same formula. Of those, 95 had a guest, and 183 were drawn at random. It gave no result on 2 more. Our DFT code's whole resistance differed from SIESTA's by a median 1.3%, and by at most 20%.", "lab_check": "This method missed its lab check. As a share of what measured polycrystals show for each boundary crossed, which is itself uncertain by up to twofold, the median resistance of clean coincidence boundaries was about 90% in Al, 20% in Cu and 20% in Ni. Against less certain measurements it was about 50% in Au and 80% in Mo. Aluminium's coherent twin resisted 9 times as much as in its one measurement, in each of two programs. Earlier studies by this method missed too, as real boundaries in bulk metals resisted more than the calculated ones.", "results": {"r²SCAN": {"specific_resistance_fOhm_m2": 0.344, "conductance_per_fOhm_m2": 1.294, "perfect_crystal's_ballistic_conductance_per_fOhm_m2": 2.33, "percent_of_channels_reflected": 44.5, "program's_estimate_of_the_k_sum's_error_in_the_conductance_percent": 0.8}, "PBEsol": {"specific_resistance_fOhm_m2": 0.351, "conductance_per_fOhm_m2": 1.278, "perfect_crystal's_ballistic_conductance_per_fOhm_m2": 2.32, "percent_of_channels_reflected": 44.9, "program's_estimate_of_the_k_sum's_error_in_the_conductance_percent": 0.8}, "LAK": {"specific_resistance_fOhm_m2": 0.334, "conductance_per_fOhm_m2": 1.317, "perfect_crystal's_ballistic_conductance_per_fOhm_m2": 2.35, "percent_of_channels_reflected": 44.0, "program's_estimate_of_the_k_sum's_error_in_the_conductance_percent": 0.8}}, "range_across_methods_as_percent_of_their_mean": 4.9, "resistivity_that_one_such_boundary_across_a_line_every_10_nm_would_add_uOhm_cm": {"r²SCAN": 3.44, "PBEsol": 3.51, "LAK": 3.34}, "copper_calculated_likewise": {"boundary": "Σ53 (6-41)[11-2] symmetric tilt boundary", "specific_resistance_fOhm_m2": {"r²SCAN": 0.0961, "PBEsol": 0.0959, "LAK": 0.0994}, "this_boundary's_over_that": {"r²SCAN": 3.6, "PBEsol": 3.7, "LAK": 3.4}}, "the_boundary": {"about": "In r²SCAN, for the clean boundary in the periodic bicrystal. A bond joins atoms within 3.24 Å. An atom is disturbed if its neighbours lie, as a root mean square, over a tenth of the shortest bond from their places in either grain.", "lattice_constants_A": [3.801, 3.801, 3.801], "energy_J_m2": 1.498, "excess_volume_A3_per_A2": 0.3, "repeat's_area_A2": 52.6, "the_boundary's_plane_is": "a glide plane", "disturbed_atoms_per_nm2": 30.4, "net_bonds_missing_per_nm2": 19.0, "shortest_distances_A": {"bicrystal": {"Rh–Rh": 2.45}, "bulk": {"Rh–Rh": 2.69}}}, "its_electrons": {"method": "r²SCAN", "percent_reflected_at_0.15_eV_below_the_Fermi_level_at_it_and_0.15_eV_above": [45, 45, 44], "least_and_most_Bader_charge_e": {"between_the_crystals": {"Rh": [-0.03, 0.03]}, "in_the_lower_crystal": {"Rh": 0.0}}}, "structure": {"repeat_in_the_plane_A": [[4.6548, 0.0, 0.0], [-1.5516, 11.2958, 0.0]], "lower_crystal": {"fills_the_heights_below_A": -0.111, "vectors_A": [[4.6548, 0.0, 0.0], [-1.5516, 11.2958, 0.0], [-0.7758, -4.5823, 0.261]], "atoms_A": [["Rh", 2.715, 5.648, 6.023]]}, "atoms_between_A": [["Rh", 1.94, 9.384, 0.007], ["Rh", 1.164, 4.8, 0.282], ["Rh", 0.388, 0.222, 0.533], ["Rh", 2.715, 6.93, 0.808], ["Rh", 1.94, 2.35, 1.072], ["Rh", -0.389, 9.065, 1.315], ["Rh", 3.491, 4.477, 1.597], ["Rh", 1.163, 11.197, 1.844], ["Rh", 0.389, 6.61, 2.102], ["Rh", 4.268, 2.029, 2.368], ["Rh", 1.937, 8.748, 2.606], ["Rh", 1.163, 4.156, 2.902], ["Rh", -1.165, 10.875, 3.144], ["Rh", 2.719, 6.288, 3.414], ["Rh", 1.942, 1.706, 3.674], ["Rh", -0.39, 8.428, 3.906], ["Rh", 3.491, 3.83, 4.221], ["Rh", 1.16, 10.555, 4.458], ["Rh", 0.395, 5.966, 4.717], ["Rh", 4.269, 1.387, 4.978], ["Rh", 1.936, 8.115, 5.195], ["Rh", 1.163, 3.512, 5.535], ["Rh", -1.17, 10.243, 5.765], ["Rh", 2.73, 5.646, 6.017], ["Rh", 1.941, 1.072, 6.285], ["Rh", -0.392, 7.806, 6.488], ["Rh", 3.49, 3.196, 6.838], ["Rh", 1.152, 9.933, 7.067], ["Rh", 0.41, 5.318, 7.34], ["Rh", 4.265, 0.763, 7.588], ["Rh", 1.936, 7.493, 7.749], ["Rh", 1.165, 2.865, 8.168], ["Rh", -1.179, 9.608, 8.394], ["Rh", 2.748, 4.983, 8.644], ["Rh", 1.933, 0.458, 8.905], ["Rh", -0.387, 7.189, 9.02], ["Rh", 3.49, 2.534, 9.514], ["Rh", 1.14, 9.261, 9.714], ["Rh", 0.444, 4.614, 9.971], ["Rh", 4.261, 0.128, 10.156], ["Rh", 1.946, 6.868, 10.236], ["Rh", 1.145, 2.218, 10.926], ["Rh", 3.43, 8.959, 11.125], ["Rh", 2.786, 4.261, 11.397], ["Rh", 0.368, 11.057, 11.427], ["Rh", -0.413, 6.493, 11.445], ["Rh", 1.914, 6.493, 12.649], ["Rh", 2.695, 11.057, 12.666], ["Rh", 0.458, 4.261, 12.697], ["Rh", 1.103, 8.959, 12.969], ["Rh", 3.472, 2.218, 13.168], ["Rh", -0.382, 6.868, 13.857], ["Rh", 1.934, 0.128, 13.938], ["Rh", 2.772, 4.614, 14.122], ["Rh", -1.188, 9.261, 14.38], ["Rh", 1.163, 2.534, 14.58], ["Rh", 1.94, 7.189, 15.074], ["Rh", 4.261, 0.458, 15.189], ["Rh", 0.421, 4.983, 15.45], ["Rh", 1.148, 9.608, 15.699], ["Rh", 3.493, 2.865, 15.926], ["Rh", -0.391, 7.493, 16.345], ["Rh", 1.938, 0.763, 16.506], ["Rh", 2.737, 5.318, 16.754], ["Rh", -1.175, 9.933, 17.027], ["Rh", 1.163, 3.196, 17.256], ["Rh", 1.935, 7.806, 17.606], ["Rh", 4.269, 1.072, 17.809], ["Rh", 0.403, 5.646, 18.077], ["Rh", 1.157, 10.243, 18.329], ["Rh", 3.491, 3.512, 18.559], ["Rh", -0.391, 8.115, 18.899], ["Rh", 1.942, 1.387, 19.116], ["Rh", 2.723, 5.966, 19.377], ["Rh", -1.167, 10.555, 19.636], ["Rh", 1.164, 3.83, 19.873], ["Rh", 1.937, 8.428, 20.188], ["Rh", 4.269, 1.706, 20.419], ["Rh", 0.391, 6.288, 20.68], ["Rh", 1.162, 10.875, 20.95], ["Rh", 3.491, 4.156, 21.192], ["Rh", -0.39, 8.748, 21.488], ["Rh", 1.94, 2.029, 21.726], ["Rh", 2.717, 6.61, 21.991], ["Rh", -1.165, 11.197, 22.25], ["Rh", 1.163, 4.477, 22.497], ["Rh", 1.939, 9.065, 22.779], ["Rh", 4.267, 2.35, 23.022], ["Rh", 0.387, 6.93, 23.286], ["Rh", 2.716, 0.222, 23.56], ["Rh", 3.492, 4.8, 23.812], ["Rh", -0.388, 9.384, 24.087]], "upper_crystal": {"fills_the_heights_above_A": 24.205, "vectors_A": [[-4.6548, 0.0, 0.0], [1.5516, -11.2958, 0.0], [0.7758, 4.5823, 0.261]], "atoms_A": [["Rh", 0.388, 5.648, 18.07]]}}, "run_times": ["r²SCAN relaxation between two leads, in our DFT code (146 atoms): 20 s on one H200.", "r²SCAN transmission in our DFT code (206 atoms): 501 s on one H200.", "PBEsol transmission in our DFT code (206 atoms): 390 s on one H200.", "LAK transmission in our DFT code (206 atoms): 575 s on one H200."]}